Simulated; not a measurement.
{"formula": "NaNbSe2", "space_group": "P6_3/mmc", "property": "infrared spectrum", "method": {"name": "r²SCAN, from the harmonic vibrations at Γ and the Born charges", "program": "dft", "known_error": "In our tests of r²SCAN on 200 measured infrared and Raman lines of 41 crystals, half of the frequencies were within 1.6% and nine in ten within 7%, soft ones worst, but no intensity was compared with a measurement."}, "notes": ["By symmetry, the optical modes are A1g + E1g + 2E2g, seen in Raman spectra alone; 2A2u + 2E1u, seen in infrared spectra alone; and 2B1g + 2B2u + 2E2u, seen in neither.", "Only a few kinds of bond are examined in naming a mode's motion, so it may also stretch others.", "The lines are at their harmonic, transverse frequencies. Stability away from Γ wasn't calculated. Intensities are areas, averaged over directions and for a mole of the formula as it's written. A relative one has the largest as 100, and is null where symmetry forbids the line. Brackets give the direction of the field that is absorbed. Only the main shares of the kinetic energy are given."], "values": {"infrared_active_lines": 4, "strongest_line_cm-1": 210, "its_intensity_km_per_mol": 165, "total_intensity_km_per_mol": 253, "highest_polar_longitudinal_frequency_cm-1": 310, "lines": [{"frequency_cm-1": 42, "symmetry": "E2g", "relative_intensity": null, "raman_active": true, "kinetic_energy": "Se 61%, Nb 39%"}, {"frequency_cm-1": 73, "symmetry": "B1g", "relative_intensity": null, "raman_active": false, "kinetic_energy": "Se 61%, Nb 39%"}, {"frequency_cm-1": 118, "symmetry": "E2u", "relative_intensity": null, "raman_active": false, "kinetic_energy": "Na 73%, Se 27%"}, {"frequency_cm-1": 139, "symmetry": "E1u (⊥ c)", "relative_intensity": 47, "raman_active": false, "kinetic_energy": "Na 91%"}, {"frequency_cm-1": 159, "symmetry": "E1g", "relative_intensity": null, "raman_active": true, "kinetic_energy": "Se 100%"}, {"frequency_cm-1": 171, "symmetry": "E2u", "relative_intensity": null, "raman_active": false, "kinetic_energy": "Se 73%, Na 27%"}, {"frequency_cm-1": 191, "symmetry": "B2u", "relative_intensity": null, "raman_active": false, "kinetic_energy": "Se 59%, Na 41%"}, {"frequency_cm-1": 210, "symmetry": "A2u (∥ c)", "relative_intensity": 100, "raman_active": false, "kinetic_energy": "Na 91%"}, {"frequency_cm-1": 226, "symmetry": "A1g", "relative_intensity": null, "raman_active": true, "kinetic_energy": "Se 100%"}, {"frequency_cm-1": 260, "symmetry": "E2g", "relative_intensity": null, "raman_active": true, "kinetic_energy": "Nb 61%, Se 39%", "motion": "stretches Nb–Se"}, {"frequency_cm-1": 260, "symmetry": "E1u (⊥ c)", "relative_intensity": 0, "raman_active": false, "kinetic_energy": "Nb 60%, Se 39%", "motion": "stretches Nb–Se"}, {"frequency_cm-1": 267, "symmetry": "B2u", "relative_intensity": null, "raman_active": false, "kinetic_energy": "Na 59%, Se 41%"}, {"frequency_cm-1": 308, "symmetry": "A2u (∥ c)", "relative_intensity": 6, "raman_active": false, "kinetic_energy": "Nb 61%, Se 39%", "motion": "stretches Nb–Se"}, {"frequency_cm-1": 309, "symmetry": "B1g", "relative_intensity": null, "raman_active": false, "kinetic_energy": "Nb 61%, Se 39%", "motion": "stretches Nb–Se"}]}, "structure": {"cell": {"a": 3.565, "c": 14.838}, "sites": [["Na", "2a", 0, 0, 0], ["Nb", "2b", 0, 0, 0.25], ["Se", "4f", "1/3", "2/3", 0.1395]], "relaxed_in": "r²SCAN", "starting_structure": "a calculated one from the Materials Project"}, "ground_state": {"method": "r²SCAN", "program": "dft", "energy_above_hull_meV_per_atom": 0, "magnetic_order": "none"}, "notes_on_the_results": {"notes": ["The Born charges, as means over directions and each element's atoms, are 1.24 for Na, −0.42 for Nb and −0.41 for Se. A line's dipole needn't follow from the mean Born charges, since their principal values run from 0.90 to 1.92 for Na and from −0.89 to −0.18 for Se.", "The remaining notes are on the crystal's structure and ground state.", "At its size, the gap in r²SCAN is typically 20 to 40% too narrow, by our tests, and can be under half the real one."]}, "run_times": {"this_property": ["r²SCAN DFPT Γ-point phonons, permittivity and Born charges with their ground state (8 atoms, 243 k-points, further k-points of its own for the field's response): 40 s on 16 vCPUs (AMD EPYC)."]}}